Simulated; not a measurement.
{"material": "amorphous Ga₁₁Te₈₉", "nominal_atomic_percent": {"Ga": 11.0, "Te": 89.0}, "how_its_cells_were_made": "A learned potential (a NEP) cooled 6 melts of about 100 atoms (starting temperature 1200 K) at 0.7 K/ps, under 0.3 GPa, and another, PET-MAD, annealed them. VASP, in r²SCAN+rVV10 without spin, then relaxed each glass's atoms and volume at 0 K. The melts were cooled under a load, which was chosen to bring six trial glasses near their measured densities. So fast a quench leaves more disorder than a real glass has, and the composition may really crystallise or unmix.", "cell": "Number 2 of 6. One cell's values scatter about the glass's.", "atoms_in_the_cell": {"Ga": 10, "Te": 88}, "structure": {"method": "A learned potential's quench, last relaxed in r²SCAN+rVV10 by our DFT code.", "cubic_cell_side_angstrom": 15.231, "positions_angstrom": {"Ga": [[2.24, 12.35, 10.42], [2.61, 7.31, 13.42], [2.71, 3.29, 13.29], [4.6, 9.11, 11.22], [6.58, 12.29, 3.93], [2.21, 14.88, 12.81], [7.64, 4.23, 0.8], [6.44, 9.63, 13.84], [14.98, 6.87, 0.7], [8.41, 4.47, 7.75]], "Te": [[11.5, 9.32, 6.64], [4.28, 2.88, 11.25], [10.76, 7.36, 11.35], [7.55, 14.49, 2.87], [7.39, 11.99, 14.62], [12.26, 9.8, 11.2], [4.52, 13.0, 5.46], [8.24, 10.38, 4.56], [6.61, 0.27, 6.62], [8.31, 5.06, 11.22], [0.4, 12.48, 4.62], [8.74, 2.62, 9.57], [14.78, 7.68, 4.92], [3.6, 13.93, 2.86], [9.15, 12.96, 8.28], [1.29, 3.83, 5.67], [5.26, 11.33, 1.8], [4.64, 5.05, 3.0], [10.28, 8.75, 13.81], [6.15, 0.47, 14.49], [13.59, 6.05, 7.72], [0.64, 0.47, 10.7], [5.05, 8.62, 2.38], [0.33, 3.68, 12.17], [8.7, 15.18, 13.48], [15.08, 14.87, 2.68], [5.79, 2.75, 1.98], [7.19, 9.2, 11.41], [6.37, 5.74, 14.32], [13.72, 12.98, 6.53], [3.5, 10.37, 9.13], [11.44, 12.41, 14.66], [14.15, 9.84, 9.08], [1.03, 6.13, 8.47], [0.88, 13.0, 14.12], [3.22, 5.24, 15.09], [3.93, 6.86, 6.35], [13.1, 5.69, 3.7], [7.31, 9.29, 6.91], [6.28, 6.24, 4.94], [0.69, 4.47, 1.05], [1.46, 10.5, 1.88], [12.59, 4.2, 9.59], [9.57, 3.17, 14.54], [2.7, 1.19, 14.82], [8.24, 12.76, 12.11], [9.6, 9.74, 8.59], [6.48, 2.83, 12.94], [4.18, 13.46, 11.82], [3.16, 1.92, 6.48], [11.49, 11.77, 5.32], [7.3, 8.08, 0.58], [12.93, 0.16, 13.29], [1.31, 3.13, 9.62], [2.16, 0.97, 3.57], [6.66, 3.33, 6.02], [13.03, 5.73, 11.82], [11.71, 13.02, 9.52], [9.73, 10.85, 0.9], [14.05, 11.1, 0.9], [10.23, 14.4, 3.49], [13.36, 1.5, 3.95], [3.67, 6.66, 11.1], [13.78, 2.43, 14.76], [5.79, 12.14, 8.38], [12.41, 7.07, 1.41], [11.04, 3.18, 5.58], [9.33, 0.45, 7.44], [0.1, 7.99, 13.68], [3.76, 9.6, 5.25], [1.2, 10.08, 6.23], [11.62, 2.93, 1.22], [14.55, 2.0, 6.37], [1.36, 14.03, 8.61], [0.19, 11.53, 11.84], [12.32, 0.4, 9.09], [3.78, 9.75, 13.72], [1.29, 7.9, 2.69], [5.33, 14.76, 9.33], [12.43, 9.74, 2.66], [1.05, 8.42, 10.23], [11.27, 1.53, 11.42], [6.95, 6.2, 9.09], [8.96, 2.82, 3.7], [10.26, 5.7, 6.38], [11.44, 14.81, 1.01], [8.82, 5.48, 2.81], [4.67, 3.81, 7.95]]}}, "density": {"method": "The volume that VASP's r²SCAN+rVV10 gave after the learned potential's quench.", "known_error": "It was about 4% under the measured density in 32 chalcogenide glasses and films.", "g_per_cm3": 5.61}, "thermal_conductivity": {"method": "Calculated by the harmonic theory of Allen and Feldman, in r²SCAN+rVV10 without spin, by our plane-wave PAW DFT code. That relaxed the cell's atoms again at its volume, to 0.003 eV/Å, and found its force constants by perturbation theory, at 420 eV and Γ. They were interpolated to 4×4×4 wavevectors. The long-ranged forces of the Born charges are left out in this cell, and the levels there are smeared by 0.05 eV. A mode's diffusivity sums its couplings to the others by the heat flux, and we gave that sum's delta function a Gaussian's standard deviation of 0.26 meV, which is four spacings of the lower half of the modes. The modes have Bose–Einstein statistics, and the structure is frozen at every temperature. Anharmonicity, the long free paths of sound waves, any electrons' heat and a film's interfaces are left out.", "known_error": "It usually reads low, and it failed its check on changes. For about 35 chalcogenide glasses and films at room temperature, it gave a median of about 0.75 of the measured value, and 0.6 to 1.15 for eight in ten. Most bulk selenides read about 0.7, as did Ge₂Sb₂Te₅, the best-measured film, while one laboratory's films and two Te-rich glasses mostly read high. It followed the changes among bulk Ge–Ga–Se glasses, but among like tellurides it did worse than assuming none. Other temperatures are unchecked, and many such glasses soften or crystallise below 600 K.", "at_300_k_w_per_m_k": 0.128, "along_x_y_and_z_at_300_k_w_per_m_k": [0.133, 0.14, 0.11], "by_temperature_w_per_m_k": {"100 K": 0.122, "150 K": 0.125, "200 K": 0.127, "250 K": 0.127, "300 K": 0.128, "400 K": 0.128, "500 K": 0.128, "600 K": 0.128}, "notes_on_the_results": {"cautions": ["Its response to a field was very uneven, or off by over 10% by the program's estimate, so it was run again without the field."]}}, "run_times": ["r²SCAN+rVV10 relaxation, perturbation theory with a field and Allen–Feldman sums in our DFT code (98 atoms): 5,261 s on 16 vCPUs (AMD EPYC).", "r²SCAN+rVV10 relaxation, perturbation theory and Allen–Feldman sums in our DFT code (98 atoms): 4,415 s on 16 vCPUs (AMD EPYC)."]}